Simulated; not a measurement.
{"material": "amorphous SiO₂/largely crystalline HfO₂ with an oxide layer of 75% P and 25% Ti", "family": "dipole layers between amorphous silica and largely crystalline hafnia", "design": {"dopant": "P", "codopant": "Ti", "share": 25}, "added_cations_1e14_per_cm2": {"P": 5.44, "Ti": 1.81}, "method": "Learned potentials made this structure. NEP89 quenched the two films, and PET-MAD relaxed them, and then, with every mass set to 25 u, melted the middle of the stack at 5000 K, held it at 3200 K for 4.5 ps, cooled it to 1400 K in 9 ps and then to 100 K, and relaxed it. r²SCAN at 500 eV (PAW, Γ point, dipole correction) then relaxed it for up to 12 steps, towards 0.12 eV/Å. Atoms tagged 0 stayed where the potentials put them, and those tagged 2 moved as one body. The undoped stacks' and crystalline oxides' values were calculated beforehand in the DFT code, with the same PAW files. A threshold shift is the vacuum step of a blank, which is the same stack with a layer of HfO₂, less this stack's. Each film's order is measured by the strongest Bragg peak of its outermost 12 cations, which is 1 in a perfect crystal. With only that many atoms, even a glass has a sizeable peak by chance. They are mostly atoms that are held during the melt, so either film can be less ordered nearer the layer. A cell counts only if a chain of bonds to oxygen joins the silica to the hafnia. By our own rule, a bond is within 1.25 times the sum of two covalent radii, or 3.1 Å for Ag, Cd, Hg, Tl, Pb, Bi and Po. This test wasn't applied to the blank's cells, or to those of the check against measurements. In trials with P alone, no chain of bonds joined the silica to the hafnia in 3 of 16 cells. The shift of such a cell is that of two separate faces with the oxide between them, and not of a bonded gate stack.", "check_against_measurements": "This method missed its check: for six elements, differences between mean shifts were 0.32 V off, where 0.25 was allowed and predicting no change gives 0.44. That supports a large change's direction, and not its size. The other quantities are unchecked. No measured shift was compared for P. Measured with Ti alone, in other stacks: about +0.25 V for 1 nm of its oxide (Maeng et al., Applied Physics Letters 96, 082905, 2010).", "limits": "There is no silicon channel, gate metal or fixed charge, and the layer was put at the interface by hand. The potentials have no explicit long-range electrostatics. PET-MAD's energies favour large dipoles more than r²SCAN's do, so it probably exaggerates differences between layers. The slab's free faces can set its gap. The melt's height is fixed by an assumed volume for each oxide, which the added thickness mostly repeats.", "zero_of_the_shifts": "The blank only adds HfO₂ to HfO₂, which should shift nothing, yet its vacuum step lies 0.26 ± 0.05 V from that of the stack with no layer, for an unknown cause. So the zero of these shifts is unsure by about that much, and those from the blank were mostly more negative than the measured ones.", "threshold_shift_of_all_cells_V": {"mean": -0.419, "standard_error": 0.09, "cells": 112, "mean_from_the_stack_with_no_layer": -0.178}, "r2SCAN": {"vacuum_step_hafnia_less_silica_eV": -0.808, "slab_gap_eV": 3.447, "highest_filled_state_shares": {"O": 0.95, "Si": 0.0, "Hf": 0.05, "Ti": 0.0, "P": 0.0}, "lowest_empty_state_shares": {"O": 0.2, "Si": 0.0, "Hf": 0.05, "Ti": 0.74, "P": 0.0}, "threshold_shift_V": -1.05, "largest_force_left_eV_per_angstrom": 0.123, "dopants": {"P": {"effective_coordination_number": 3.84, "oxygen_bond_angstrom": 1.534, "share_of_its_oxygens_on_Si": 0.23, "share_of_its_oxygens_on_Hf": 0.45}, "Ti": {"effective_coordination_number": 4.56, "oxygen_bond_angstrom": 1.882, "share_of_its_oxygens_on_Si": 0.4, "share_of_its_oxygens_on_Hf": 0.4}}, "strongest_Bragg_peak_of_the_outermost": {"Hf": 1.0, "Si": 0.59}, "fewest_bonds_to_cut_to_part_the_films": 6, "Si_O_Si_bridges": 43, "oxygens_on_one_Si": 10, "O_O_bonds": 0}, "structure_from_the_learned_potentials": {"cell_angstrom": [10.5, 10.5, 30.0], "elements": "O O Si O Si O O O O O Si Si O O O O O O O Si O O Si O O O O O Si O O O O Si O Si O Si O O Si O O O Si O O O Si O Si Si Si Si Si O O O O O O O O O Si Si Si Si O Si O Si Hf O O O Hf Hf O O O O O O Hf Hf O O O O O O O O O O O O O O O Hf Hf O O Hf Hf O O Hf Hf O O O Hf O O Hf Hf Hf O Hf O O O O O Hf O O Hf Hf O Hf O O O O Hf Hf O O Hf Hf Ti O O O O P Ti P O O O O P P O P P O O O O O O O O O O", "tags": "000100110111100000111011001101010000010101100100101111111100111110000000112212212121222121111221222222112111122221221122112121122211211112121112111111111111111111111111111", "positions_angstrom": [[3.497, 2.172, 6.296], [4.709, 10.22, 8.623], [0.591, 2.062, 8.658], [7.404, 2.521, 9.441], [2.102, 1.363, 6.306], [1.678, 7.81, 5.198], [0.747, 1.984, 10.328], [5.191, 4.853, 13.074], [9.574, 1.588, 8.314], [8.838, 0.304, 10.346], [6.054, 3.388, 9.225], [8.409, 6.06, 11.871], [5.566, 3.859, 10.665], [1.025, 2.388, 5.641], [9.637, 4.157, 6.389], [4.038, 8.484, 5.85], [7.383, 0.137, 8.265], [5.687, 0.768, 6.456], [4.584, 8.504, 10.589], [5.447, 5.237, 11.526], [9.35, 6.511, 10.64], [10.448, 8.305, 8.931], [4.882, 10.03, 10.236], [6.844, 6.106, 11.471], [1.365, 6.654, 7.579], [8.922, 6.267, 8.01], [7.95, 8.313, 9.567], [2.278, 7.62, 9.835], [2.509, 8.99, 5.956], [4.855, 4.288, 18.632], [2.26, 10.498, 5.431], [6.426, 10.227, 10.65], [4.19, 7.248, 8.227], [8.236, 1.189, 9.133], [9.948, 6.637, 5.663], [6.011, 10.142, 7.597], [7.526, 5.428, 5.969], [3.859, 7.293, 9.836], [5.747, 3.474, 6.371], [4.151, 0.552, 11.242], [4.978, 2.168, 6.91], [8.675, 7.036, 13.234], [8.892, 4.636, 12.348], [4.911, 2.234, 8.554], [9.001, 5.64, 6.518], [8.265, 9.111, 12.081], [5.216, 6.1, 6.331], [1.629, 1.094, 7.855], [0.473, 1.884, 11.944], [0.963, 3.523, 8.018], [3.164, 1.631, 15.074], [9.192, 7.304, 9.226], [4.691, 0.805, 12.766], [1.099, 3.444, 14.311], [7.86, 9.551, 10.587], [4.268, 6.012, 10.716], [3.435, 0.647, 16.305], [1.355, 3.054, 12.736], [6.573, 4.87, 8.424], [2.074, 9.091, 7.509], [7.497, 3.271, 14.108], [5.328, 7.997, 14.764], [9.428, 2.166, 12.401], [1.802, 4.795, 14.96], [8.89, 3.379, 13.366], [6.244, 4.941, 6.817], [4.938, 7.596, 6.859], [1.471, 7.997, 8.504], [6.199, 8.6, 7.131], [1.042, 6.544, 5.98], [1.518, 5.007, 5.696], [0.704, 3.779, 6.416], [9.934, 9.277, 20.766], [3.618, 0.513, 18.812], [6.269, 6.522, 22.987], [9.769, 3.998, 22.797], [6.031, 3.781, 20.516], [8.018, 5.406, 23.279], [8.014, 9.285, 24.732], [8.03, 0.028, 21.077], [6.269, 3.997, 22.795], [7.804, 5.258, 21.044], [2.768, 6.521, 22.988], [10.444, 9.022, 16.839], [4.518, 5.407, 23.279], [1.017, 0.159, 23.264], [8.022, 6.846, 24.799], [4.295, 2.646, 20.79], [9.768, 1.278, 22.979], [6.334, 1.9, 18.271], [8.129, 8.018, 20.564], [7.765, 2.695, 20.587], [4.192, 8.906, 17.374], [4.516, 9.286, 24.736], [4.518, 6.846, 24.802], [2.689, 5.905, 19.375], [6.265, 9.249, 22.783], [4.516, 4.032, 24.748], [9.768, 6.524, 22.977], [4.516, 1.59, 24.793], [9.768, 9.252, 22.781], [6.269, 7.996, 24.369], [2.053, 9.595, 16.886], [4.63, 10.35, 21.19], [2.768, 9.247, 22.782], [5.2, 0.334, 17.584], [9.443, 4.179, 20.501], [1.082, 0.075, 21.095], [6.101, 4.104, 16.287], [1.017, 5.406, 23.278], [9.768, 7.994, 24.364], [1.019, 4.033, 24.749], [1.018, 1.59, 24.795], [4.623, 5.184, 21.196], [2.768, 7.995, 24.37], [2.767, 1.273, 22.977], [1.608, 9.745, 14.841], [0.978, 2.416, 18.143], [9.768, 2.74, 24.377], [6.268, 2.739, 24.375], [6.515, 10.061, 18.972], [3.037, 0.93, 20.559], [8.017, 4.032, 24.751], [9.694, 2.69, 18.969], [2.766, 3.997, 22.794], [1.616, 2.171, 15.182], [9.616, 5.758, 19.184], [4.516, 0.157, 23.263], [1.013, 6.845, 24.799], [6.268, 1.274, 22.981], [7.93, 1.177, 19.176], [4.108, 7.146, 18.2], [8.018, 1.59, 24.797], [7.72, 6.695, 19.124], [8.394, 0.156, 17.053], [5.617, 7.517, 19.691], [0.509, 7.739, 20.305], [1.016, 9.285, 24.735], [2.878, 4.29, 20.663], [8.018, 0.16, 23.264], [1.596, 8.537, 12.562], [5.634, 10.025, 13.254], [6.317, 9.129, 20.695], [2.768, 2.739, 24.373], [1.012, 6.632, 18.997], [7.204, 4.588, 18.655], [3.362, 0.853, 13.667], [1.158, 0.587, 17.767], [3.332, 5.944, 16.623], [1.038, 9.561, 13.432], [5.667, 3.51, 14.242], [5.968, 9.295, 14.611], [2.056, 7.986, 18.172], [5.962, 10.352, 15.704], [0.794, 0.431, 12.676], [9.972, 9.142, 13.891], [2.037, 5.161, 16.49], [8.644, 8.559, 13.436], [0.84, 5.894, 17.085], [5.978, 4.713, 17.645], [9.169, 9.444, 17.538], [2.11, 3.803, 17.233], [7.628, 9.024, 14.471], [5.966, 6.288, 17.536], [9.51, 10.057, 18.981], [10.016, 3.618, 14.527], [1.919, 2.62, 19.846], [8.357, 8.131, 17.801], [4.15, 2.894, 15.111], [0.898, 4.868, 21.051], [5.512, 2.152, 12.983]]}, "structure_after_r2SCAN": {"cell_angstrom": [10.5, 10.5, 30.0], "elements": "O O Si O Si O O O O O Si Si O O O O O O O Si O O Si O O O O O Si O O O O Si O Si O Si O O Si O O O Si O O O Si O Si Si Si Si Si O O O O O O O O O Si Si Si Si O Si O Si Hf O O O Hf Hf O O O O O O Hf Hf O O O O O O O O O O O O O O O Hf Hf O O Hf Hf O O Hf Hf O O O Hf O O Hf Hf Hf O Hf O O O O O Hf O O Hf Hf O Hf O O O O Hf Hf O O Hf Hf Ti O O O O P Ti P O O O O P P O P P O O O O O O O O O O", "tags": "000100110111100000111011001101010000010101100100101111111100111110000000112212212121222121111221222222112111122221221122112121122211211112121112111111111111111111111111111", "positions_angstrom": [[3.497, 2.172, 6.296], [4.709, 10.22, 8.623], [0.591, 2.062, 8.658], [7.41, 2.526, 9.431], [2.102, 1.363, 6.306], [1.678, 7.81, 5.198], [0.72, 1.906, 10.293], [5.079, 4.841, 13.034], [9.574, 1.588, 8.314], [8.812, 0.27, 10.343], [6.056, 3.383, 9.217], [8.351, 6.028, 11.842], [5.567, 3.85, 10.652], [1.025, 2.388, 5.641], [9.637, 4.157, 6.389], [4.038, 8.484, 5.85], [7.383, 0.137, 8.265], [5.687, 0.768, 6.456], [4.66, 8.448, 10.567], [5.394, 5.224, 11.503], [9.295, 6.502, 10.624], [10.448, 8.305, 8.931], [4.853, 9.994, 10.216], [6.78, 6.107, 11.461], [1.365, 6.654, 7.579], [8.922, 6.267, 8.01], [7.92, 8.322, 9.518], [2.292, 7.658, 9.835], [2.509, 8.99, 5.956], [4.486, 4.117, 18.255], [2.26, 10.498, 5.431], [6.38, 10.296, 10.618], [4.19, 7.248, 8.227], [8.236, 1.189, 9.133], [9.948, 6.637, 5.663], [6.011, 10.142, 7.597], [7.526, 5.428, 5.969], [3.858, 7.279, 9.827], [5.747, 3.474, 6.371], [3.976, 0.453, 11.148], [4.978, 2.168, 6.91], [8.627, 6.981, 13.215], [8.791, 4.577, 12.278], [4.911, 2.234, 8.554], [9.001, 5.64, 6.518], [8.039, 8.999, 12.04], [5.216, 6.1, 6.331], [1.629, 1.094, 7.855], [0.321, 1.766, 11.868], [0.963, 3.523, 8.018], [2.935, 1.552, 14.95], [9.177, 7.318, 9.221], [4.473, 0.733, 12.674], [0.882, 3.33, 14.176], [7.786, 9.548, 10.553], [4.212, 5.971, 10.68], [3.167, 0.578, 16.19], [1.189, 2.944, 12.63], [6.573, 4.87, 8.424], [2.074, 9.091, 7.509], [7.294, 3.119, 13.912], [4.915, 7.914, 14.5], [9.268, 2.087, 12.257], [1.576, 4.713, 14.706], [8.706, 3.274, 13.236], [6.244, 4.941, 6.817], [4.938, 7.596, 6.859], [1.471, 7.997, 8.504], [6.199, 8.6, 7.131], [1.042, 6.544, 5.98], [1.518, 5.007, 5.696], [0.704, 3.779, 6.416], [9.514, 8.97, 20.48], [3.019, -0.057, 18.526], [5.866, 6.222, 22.682], [9.366, 3.698, 22.492], [5.582, 3.351, 20.144], [7.616, 5.106, 22.974], [7.612, 8.985, 24.428], [7.63, -0.219, 20.801], [5.866, 3.697, 22.49], [7.514, 5.059, 20.751], [2.366, 6.221, 22.684], [10.218, 8.776, 16.717], [4.115, 5.107, 22.974], [0.614, -0.141, 22.96], [7.619, 6.546, 24.494], [3.824, 2.306, 20.436], [9.365, 0.978, 22.674], [5.812, 1.689, 18.419], [7.743, 7.773, 20.282], [7.422, 2.454, 20.408], [3.958, 8.647, 17.098], [4.113, 8.986, 24.432], [4.116, 6.546, 24.497], [2.286, 5.628, 19.094], [5.863, 8.949, 22.478], [4.114, 3.732, 24.443], [9.366, 6.224, 22.672], [4.114, 1.29, 24.489], [9.366, 8.952, 22.476], [5.866, 7.696, 24.064], [1.786, 9.455, 16.794], [4.229, 10.092, 20.864], [2.366, 8.947, 22.478], [4.797, 0.032, 17.443], [9.063, 3.906, 20.245], [0.659, -0.202, 20.809], [5.927, 3.922, 16.048], [0.615, 5.106, 22.973], [9.366, 7.694, 24.059], [0.616, 3.733, 24.445], [0.615, 1.29, 24.491], [4.232, 4.808, 20.858], [2.366, 7.695, 24.065], [2.365, 0.973, 22.672], [1.413, 9.567, 14.709], [0.512, 2.282, 17.782], [9.366, 2.44, 24.072], [5.865, 2.439, 24.07], [6.217, 9.772, 18.672], [2.554, 0.597, 20.262], [7.614, 3.732, 24.446], [9.255, 2.42, 18.692], [2.364, 3.697, 22.489], [1.376, 2.061, 15.062], [9.308, 5.459, 18.839], [4.114, -0.143, 22.958], [0.611, 6.545, 24.494], [5.865, 0.974, 22.676], [7.588, 0.95, 19.02], [3.786, 6.913, 18.006], [7.615, 1.29, 24.492], [7.46, 6.4, 18.872], [8.118, -0.124, 16.724], [5.179, 7.266, 19.489], [0.11, 7.464, 20.018], [0.614, 8.985, 24.431], [2.459, 3.978, 20.363], [7.615, -0.14, 22.959], [1.02, 8.328, 12.473], [5.461, 9.984, 13.136], [5.906, 8.869, 20.404], [2.365, 2.439, 24.068], [0.676, 6.426, 18.68], [6.856, 4.298, 18.433], [3.15, 0.731, 13.573], [0.732, 0.486, 17.397], [3.082, 5.782, 16.377], [0.71, 9.432, 13.368], [5.464, 3.418, 14.115], [5.656, 9.164, 14.463], [1.831, 7.814, 18.045], [5.637, 10.188, 15.589], [0.615, 0.316, 12.598], [9.627, 9.254, 13.923], [1.743, 5.088, 16.23], [8.409, 8.489, 13.412], [0.57, 5.925, 16.717], [5.693, 4.53, 17.393], [8.885, 9.214, 17.303], [1.664, 3.764, 17.019], [7.291, 8.786, 14.396], [5.746, 6.096, 17.31], [9.158, 9.877, 18.743], [9.801, 3.464, 14.434], [1.516, 2.322, 19.463], [8.107, 7.883, 17.579], [3.893, 2.828, 14.947], [0.509, 4.562, 20.78], [5.256, 2.099, 12.831]]}, "notes_on_the_results": {"note": "This is one small cell. Its step scatters from cell to cell by 0.6 to 1.2 V, depending on the layer, so only the mean of many is a prediction. A state's shares are as the DFT code divides it among the atoms, and another division would give other shares. In 32 of the 112 cells in the mean, cutting 3 bonds or fewer would part the two films. The other 80 have a mean shift of −0.44 ± 0.11 V."}, "run_times": ["melt and quench of 2 cells with the learned potential PET-MAD, 64 runs (171 atoms): 2,286 to 6,537 s each on 4 vCPUs (AMD EPYC, Intel Xeon).", "r²SCAN relaxation, 127 runs (171 atoms): 95 to 1,172 s each on 16 vCPUs (AMD EPYC, Intel Xeon).", "HSE06 single point, 3 runs (171 atoms): 509 to 821 s each on 16 vCPUs (AMD EPYC, Intel Xeon)."]}